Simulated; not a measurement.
{"formula": "Sr3NdTi4O12", "space_group": "Pm", "property": "band gap", "method": {"name": "HSE06, without phonons or spin–orbit coupling", "program": "our DFT code", "known_error": "In our tests HSE06 left no gap in two magnets that are measured to have one of about 1 eV or more."}, "notes": ["The calculation keeps the crystal's symmetry, so it could miss a gap that needs orbitals or charges to order, or atoms to pair.", "The remaining notes are on the crystal's structure and ground state.", "Nd is calculated as trivalent, with its 4f electrons held in the core, so their moment and levels are left out. Its PAW file is pslibrary's, regenerated with an added f projector that was set by agreement with VASP.", "r²SCAN+U can choose the wrong magnetic order, or give one to a crystal that really has none."], "caution": "The crystal's structure or ground state is in some doubt; see the notes after the results.", "structure": {"cell": {"a": 5.53, "b": 7.798, "c": 5.543, "beta": 89.86}, "sites": [["Sr", "1a", 0, 0, 0], ["Sr", "1a", 0.4974, 0, 0.4929], ["Sr", "1b", 0.5188, 0.5, 0.5018], ["Nd", "1b", 0.0314, 0.5, 0.9989], ["Ti", "2c", 0.0078, 0.2494, 0.498], ["Ti", "2c", 0.5099, 0.2494, 0.0009], ["O", "1a", 0.0009, 0, 0.5426], ["O", "1a", 0.5196, 0, 0.9523], ["O", "1b", 0.0139, 0.5, 0.4373], ["O", "1b", 0.4853, 0.5, 0.045], ["O", "2c", 0.2408, 0.2267, 0.2331], ["O", "2c", 0.2671, 0.2763, 0.7401], ["O", "2c", 0.7422, 0.2341, 0.2649], ["O", "2c", 0.7804, 0.2878, 0.7723]], "relaxed_in": "r²SCAN+U (U = 1.4 eV on Ti)", "starting_structure": "a guess, made by putting other elements into another crystal's structure, and relaxing or resizing it with learned potentials"}, "values": {"band_gap_eV": 0.0, "sizes_of_the_largest_moments_within_atomic_spheres_μB": {"Ti": 0.18}}, "ground_state": {"method": "r²SCAN+U", "program": "our DFT code", "energy_above_hull_meV_per_atom": 0, "band_gap_eV": 0.0, "magnetic_order_without_4f_moments": "ferromagnetic", "kind_of_order_is_decided_in_this_method": false}, "notes_on_the_results": {"notes": ["It isn't counted as a half-metal in HSE06: the minority spin has a gap of 4.17 eV, but the Fermi level lies at or beyond its upper edge.", "The remaining notes are on the crystal's structure and ground state.", "The magnetic order is undecided, since a rougher run with opposed spins, which are slight within the atomic spheres, ended near or below parallel spins and wasn't followed up.", "The ground state's Fermi level lies about 0.5 eV above a gap of about 2.7 eV, with 1 electron between them for every 20 atoms.", "The crystal comes out as a metal with its U, which suits insulators: a U favours moments, and an order of charges or orbitals that would open a gap can be missed."]}, "run_times": {"this_property": ["Our DFT code, HSE06 single point with band energies (20 atoms, 64 k-points, bands at 4 k-points, spin-polarised): 16 min on 16 vCPUs (Intel Xeon).", "Our DFT code, PBEsol+U single point, 2 runs (20 atoms, 12 k-points, spin-polarised): 38 to 42 s each on 4 vCPUs (Intel Xeon).", "Our DFT code, PBEsol+U search for the lowest filling of the orbitals (20 atoms, 12 k-points, spin-polarised, light settings): 1.7 min on 4 vCPUs (Intel Xeon).", "Our DFT code, HSE06 single point with band energies, with its SCF unconverged, 2 runs (20 atoms, 64 k-points, bands at 4 k-points, spin-polarised): 5.6 to 6.0 min each on 16 vCPUs (Intel Xeon).", "Together these used 7.6 vCPU-hours."]}}